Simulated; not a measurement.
{"formula": "NaTl3Cu4Te2O12", "space_group": "C2/m", "property": "magnetic ground state among collinear orders", "method": {"name": "r²SCAN", "program": "dft", "known_error": "On insulators without a U in our tests, it told rightly whether a magnet has a net moment or is an antiferromagnet in 124 of 135, missed measured ordered moments by 0.4 μB on average, and gave an order to 9 of 22 that really have none. Its competing phases and elements may have used one too. Put on one zero, their energies agreed within 0.13 meV per atom in nine of ten, but about one magnetic run in fifty ended in another state."}, "notes": ["The moments are spins alone, and a site's is that within a sphere whose radius is about 0.4 of its atom's shortest bond.", "A label such as O2 counts that element's sites, in the structure's order.", "The values with spin–orbit coupling rest on a further run, with no atom moved and the spins started along c. All the others leave it out.", "r²SCAN binds monovalent Cu in oxides too weakly against divalent Cu and the metal, by about 0.1 eV for each Cu atom in our test against measurement. So it makes Cu₂O unstable against CuO and Cu, though the real one is stable."], "caution": "Some of these results are doubtful; see the notes after them.", "values": {"magnetic_order": "antiferromagnetic", "kind_of_order_is_decided_in_this_method": true, "net_moment_μB_per_formula_unit": 0.0, "site_moments_μB": {"Cu": [0.65, -0.65], "O2": [0.17, -0.17], "O3": [0.09, -0.09], "O4": [0.13, -0.13]}, "with_spin_orbit": {"sizes_of_spin_moments_μB": {"Cu": 0.65, "O": {"from": 0.01, "to": 0.17}}}, "without_it_on_the_same_k_points": {"sizes_of_spin_moments_μB": {"Cu": 0.65, "O": {"from": 0.01, "to": 0.17}}}, "list_of_orders": [{"order": "the ground state's order (spins opposed in none of the Cu–Cu pairs at 2.94 Å, none at 3.07 Å, all at 3.25 Å and 2/3 at 6.07 Å)", "energy_meV_per_magnetic_atom": -5.7}, {"order": "spins opposed in none of the Cu–Cu pairs at 2.94 Å, none at 3.07 Å, all at 3.25 Å and all at 6.07 Å", "energy_meV_per_magnetic_atom": -5.1}, {"order": "spins opposed in all of the Cu–Cu pairs at 2.94 Å, none at 3.07 Å, none at 3.25 Å and 2/3 at 6.07 Å", "energy_meV_per_magnetic_atom": -3.0}, {"order": "spins opposed in none of the Cu–Cu pairs at 2.94 Å, all at 3.07 Å, none at 3.25 Å and all at 6.07 Å", "energy_meV_per_magnetic_atom": -3.0}, {"order": "parallel spins", "energy_meV_per_magnetic_atom": 0}]}, "structure": {"cell": {"a": 13.003, "b": 9.377, "c": 5.236, "beta": 104.82}, "sites": [["Na", "2a", 0, 0, 0], ["Tl", "2b", 0, 0.5, 0], ["Tl", "4h", 0, 0.2501, 0.5], ["Cu", "8j", 0.2368, 0.1639, 0.2594], ["Te", "4i", 0.2128, 0, 0.764], ["O", "4i", 0.1116, 0, 0.4352], ["O", "4i", 0.3046, 0, 0.1333], ["O", "8j", 0.1415, 0.1505, 0.9062], ["O", "8j", 0.1981, 0.3567, 0.352]], "relaxed_in": "r²SCAN", "starting_structure": "a calculated one from the Materials Project"}, "ground_state": {"method": "r²SCAN", "program": "dft", "energy_above_hull_meV_per_atom": 10}, "notes_on_the_results": {"notes": ["By their coarse meshes of k-points, the list's energies can be several meV off.", "Spins are parallel out to 3.07 Å, and opposed in all of the Cu–Cu pairs at 3.25 Å.", "This is the lowest state found from 18 collinear starts. The list's distances and energies, per Cu, are from rougher runs with fewer k-points, on the structure relaxed from parallel spins. With the two compared states relaxed and with the full k-points, this state lies 5.8 meV per Cu below parallel spins. The list leaves out further states, from −2.4 up.", "Without a U, the gap in r²SCAN of a compound with moments on an open d shell can be several times too narrow."]}}